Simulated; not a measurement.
{"material": "amorphous SiO₂/largely crystalline HfO₂ with an oxide layer of 75% Ac and 25% Pb", "family": "dipole layers between amorphous silica and largely crystalline hafnia", "design": {"dopant": "Pb", "codopant": "Ac", "share": 75}, "added_cations_1e14_per_cm2": {"Ac": 5.44, "Pb": 1.81}, "method": "Learned potentials made this structure. NEP89 quenched the two films, and PET-MAD relaxed them, and then, with every mass set to 25 u, melted the middle of the stack at 5000 K, held it at 3200 K for 4.5 ps, cooled it to 1400 K in 9 ps and then to 100 K, and relaxed it. r²SCAN at 500 eV (PAW, Γ point, dipole correction) then relaxed it for up to 12 steps, towards 0.12 eV/Å. Atoms tagged 0 stayed where the potentials put them, and those tagged 2 moved as one body. The undoped stacks' and crystalline oxides' values were calculated beforehand in the DFT code, with the same PAW files. A threshold shift is the vacuum step of a blank, which is the same stack with a layer of HfO₂, less this stack's.", "check_against_measurements": "This method missed its check: for six elements, differences between mean shifts were 0.32 V off, where 0.25 was allowed and predicting no change gives 0.44. That supports a large change's direction, and not its size. The other quantities are unchecked. No measured shift was compared for Ac. No measured shift was compared for Pb.", "limits": "There is no silicon channel, gate metal or fixed charge, and the layer was put at the interface by hand. The potentials have no explicit long-range electrostatics. PET-MAD's energies favour large dipoles more than r²SCAN's do, so it probably exaggerates differences between layers. The slab's free faces can set its gap. The melt's height is fixed by an assumed volume for each oxide, which the added thickness mostly repeats.", "note": "This is one small glass. Its step scatters from glass to glass by 0.6 to 1.2 V, depending on the layer, so only the mean of many is a prediction. A state's shares are as the DFT code divides it among the atoms, and another division would give other shares.", "zero_of_the_shifts": "The blank only adds HfO₂ to HfO₂, which should shift nothing, yet its vacuum step lies 0.26 ± 0.05 V from that of the stack with no layer, for an unknown cause. So the zero of these shifts is unsure by about that much, and those from the blank were mostly more negative than the measured ones.", "threshold_shift_of_all_cells_V": {"mean": -0.815, "standard_error": 0.072, "cells": 127, "mean_from_the_stack_with_no_layer": -0.549}, "r2SCAN": {"vacuum_step_hafnia_less_silica_eV": -1.202, "slab_gap_eV": 3.225, "highest_filled_state_shares": {"O": 0.92, "Si": 0.0, "Hf": 0.01, "Ac": 0.07, "Pb": 0.0}, "lowest_empty_state_shares": {"O": 0.4, "Si": 0.01, "Hf": 0.03, "Ac": 0.05, "Pb": 0.51}, "threshold_shift_V": 0.203, "largest_force_left_eV_per_angstrom": 0.086, "dopants": {"Ac": {"effective_coordination_number": 5.56, "oxygen_bond_angstrom": 2.532, "share_of_its_oxygens_on_Si": 0.35, "share_of_its_oxygens_on_Hf": 0.54}, "Pb": {"effective_coordination_number": 2.86, "oxygen_bond_angstrom": 2.276, "share_of_its_oxygens_on_Si": 0.2, "share_of_its_oxygens_on_Hf": 0.6}}, "Si_O_Si_bridges": 46, "oxygens_on_one_Si": 5, "O_O_bonds": 0}, "structure_from_the_learned_potentials": {"cell_angstrom": [10.5, 10.5, 30.0], "elements": "O O Si Si Si Si O Si O O O Si O O O O O O O O Si Si Si Si O O O O O O O Si O O O O O O Si O Si O O O Si Si Si Si O O Si Si Si O O O Si O O O O O O Si Si Si O O O O O O Hf O O O Hf O Hf O O Hf Hf O Hf O O O O Hf O Hf Hf O O O O O O O O O O O O O O O O Hf O O Hf Hf O Hf O O O O Hf Hf Hf O Hf Hf Hf Hf O O O O O O Hf O O O O Hf Hf O O Hf O O Ac Pb O O Ac O Ac Ac Ac O Ac O O O Pb O O", "tags": "0100001111100111010100100100001000100110110110111110111110110001001100001121112222212221222111221122212121111112122221121212122112112221121121211111111111111111111", "positions_angstrom": [[1.488, 1.186, 6.998], [3.812, 1.454, 10.021], [5.208, 3.607, 6.342], [2.001, 6.512, 8.563], [0.108, 1.765, 7.692], [2.524, 10.424, 6.772], [0.289, 3.728, 11.059], [8.404, 1.195, 11.862], [3.922, 5.306, 12.591], [3.891, 0.079, 12.379], [6.674, 1.398, 11.835], [10.142, 4.735, 7.992], [2.964, 9.984, 8.291], [8.319, 10.318, 10.926], [4.598, 9.464, 10.166], [10.271, 6.157, 14.338], [0.076, 7.246, 5.198], [0.397, 7.606, 12.133], [6.92, 10.474, 6.21], [8.432, 7.504, 13.029], [5.449, 0.636, 6.544], [6.545, 5.991, 6.483], [4.715, 6.23, 11.579], [3.738, 6.014, 6.207], [5.057, 3.62, 7.958], [6.233, 3.734, 10.277], [7.717, 6.801, 5.728], [5.443, 2.107, 5.865], [2.614, 6.814, 5.374], [1.752, 9.341, 5.84], [1.933, 7.175, 10.022], [5.653, 4.68, 9.021], [9.348, 0.839, 7.183], [1.266, 7.563, 7.566], [10.272, 8.868, 9.863], [9.539, 5.99, 7.172], [3.376, 6.123, 7.792], [4.087, 7.74, 11.933], [9.236, 4.119, 10.715], [9.103, 8.836, 6.313], [7.828, 6.778, 11.705], [0.48, 1.775, 9.292], [10.342, 3.314, 7.212], [10.228, 1.148, 11.702], [6.246, 2.982, 11.766], [9.23, 7.217, 6.127], [3.644, 1.527, 11.62], [10.028, 7.511, 13.516], [4.699, 5.671, 10.02], [9.058, 4.45, 9.163], [0.668, 2.144, 10.861], [4.172, 0.146, 9.169], [3.678, 9.198, 11.468], [8.464, 2.784, 11.172], [8.743, 5.388, 11.6], [2.06, 9.386, 11.235], [0.97, 8.258, 10.776], [7.96, 9.428, 8.407], [2.071, 1.963, 11.737], [8.008, 7.72, 10.409], [6.523, 4.466, 5.916], [3.907, 4.44, 5.779], [3.986, 0.092, 6.024], [8.628, 9.137, 9.888], [1.427, 7.761, 5.95], [8.323, 10.082, 6.981], [6.821, 3.678, 13.099], [6.299, 6.422, 11.955], [5.176, 6.732, 6.016], [1.083, 5.178, 8.603], [6.45, 5.825, 8.134], [5.37, 0.556, 8.164], [7.619, 1.687, 20.643], [6.602, 10.01, 15.999], [7.47, 4.286, 22.98], [3.158, 1.576, 14.971], [9.282, 9.465, 19.426], [9.209, 5.589, 21.13], [7.47, 8.066, 24.358], [0.475, 6.82, 22.777], [3.97, 4.291, 22.989], [5.721, 5.402, 23.263], [3.968, 8.069, 24.364], [9.187, 0.304, 21.122], [5.72, 0.158, 23.271], [0.47, 4.29, 22.989], [9.22, 1.52, 24.751], [7.814, 5.731, 18.908], [2.219, 1.525, 24.758], [3.97, 2.821, 24.382], [5.72, 1.522, 24.749], [0.534, 6.892, 20.635], [7.59, 6.907, 20.526], [2.662, 3.351, 17.518], [2.22, 9.218, 24.795], [2.22, 3.97, 24.802], [5.734, 6.185, 20.999], [0.717, 3.145, 14.095], [9.216, 3.966, 24.8], [0.473, 9.544, 22.979], [3.962, 1.572, 22.796], [4.154, 8.647, 19.518], [2.218, 6.775, 24.742], [9.447, 9.664, 17.238], [7.468, 1.568, 22.794], [1.945, 2.908, 20.59], [4.291, 3.486, 19.846], [2.485, 9.786, 17.338], [9.256, 2.917, 21.074], [9.12, 4.301, 19.534], [7.404, 8.531, 19.314], [3.958, 6.82, 22.778], [2.266, 9.604, 19.478], [0.472, 8.068, 24.363], [5.722, 9.214, 24.79], [2.22, 0.164, 23.276], [7.47, 9.54, 22.972], [9.345, 8.059, 20.878], [0.444, 0.317, 19.181], [3.968, 9.545, 22.979], [9.571, 1.374, 17.38], [0.47, 2.821, 24.383], [3.798, 1.823, 20.714], [9.221, 6.77, 24.731], [0.369, 1.702, 20.66], [9.22, 5.401, 23.263], [2.22, 5.408, 23.267], [3.871, 6.941, 20.571], [5.718, 0.882, 20.883], [5.723, 3.967, 24.801], [0.554, 8.268, 18.99], [2.168, 0.394, 21.163], [5.718, 6.773, 24.729], [0.472, 1.572, 22.796], [7.47, 2.819, 24.379], [7.327, 3.188, 19.375], [8.064, 0.669, 18.878], [9.219, 9.211, 24.788], [2.268, 5.597, 21.099], [2.878, 1.402, 16.954], [9.222, 0.158, 23.272], [3.647, 5.872, 18.849], [7.468, 6.814, 22.775], [2.334, 4.389, 19.237], [2.144, 8.119, 20.913], [4.995, 1.598, 17.082], [9.106, 3.985, 14.213], [8.054, 8.46, 15.845], [0.479, 5.356, 19.183], [0.777, 1.244, 16.383], [5.725, 10.135, 18.312], [5.16, 3.892, 15.58], [5.552, 4.13, 17.918], [6.159, 1.665, 14.872], [0.785, 0.819, 13.978], [10.213, 2.752, 18.709], [3.148, 4.026, 14.319], [4.58, 2.672, 12.26], [3.472, 0.808, 19.03], [8.42, 2.423, 16.149], [0.908, 8.312, 16.69], [10.204, 8.874, 14.402], [8.602, 1.275, 13.509]]}, "structure_after_r2SCAN": {"cell_angstrom": [10.5, 10.5, 30.0], "elements": "O O Si Si Si Si O Si O O O Si O O O O O O O O Si Si Si Si O O O O O O O Si O O O O O O Si O Si O O O Si Si Si Si O O Si Si Si O O O Si O O O O O O Si Si Si O O O O O O Hf O O O Hf O Hf O O Hf Hf O Hf O O O O Hf O Hf Hf O O O O O O O O O O O O O O O O Hf O O Hf Hf O Hf O O O O Hf Hf Hf O Hf Hf Hf Hf O O O O O O Hf O O O O Hf Hf O O Hf O O Ac Pb O O Ac O Ac Ac Ac O Ac O O O Pb O O", "tags": "0100001111100111010100100100001000100110110110111110111110110001001100001121112222212221222111221122212121111112122221121212122112112221121121211111111111111111111", "positions_angstrom": [[1.488, 1.186, 6.998], [3.77, 1.448, 10.003], [5.208, 3.607, 6.342], [2.001, 6.512, 8.563], [0.108, 1.765, 7.692], [2.524, 10.424, 6.772], [0.218, 3.704, 11.026], [8.3, 1.139, 11.787], [3.755, 5.3, 12.481], [3.834, 0.084, 12.361], [6.572, 1.367, 11.7], [10.142, 4.735, 7.992], [2.964, 9.984, 8.291], [8.215, 10.205, 10.944], [4.562, 9.456, 10.167], [10.266, 6.036, 14.271], [0.076, 7.246, 5.198], [0.357, 7.479, 12.072], [6.92, 10.474, 6.21], [8.395, 7.427, 12.979], [5.449, 0.636, 6.544], [6.545, 5.991, 6.483], [4.641, 6.214, 11.557], [3.738, 6.014, 6.207], [5.057, 3.62, 7.958], [6.208, 3.732, 10.256], [7.717, 6.801, 5.728], [5.443, 2.107, 5.865], [2.614, 6.814, 5.374], [1.752, 9.341, 5.84], [1.949, 7.179, 10.012], [5.653, 4.68, 9.021], [9.348, 0.839, 7.183], [1.266, 7.563, 7.566], [10.232, 8.819, 9.861], [9.539, 5.99, 7.172], [3.376, 6.123, 7.792], [4.076, 7.749, 11.95], [9.163, 4.061, 10.679], [9.103, 8.836, 6.313], [7.758, 6.705, 11.668], [0.483, 1.768, 9.268], [10.342, 3.314, 7.212], [10.143, 1.062, 11.582], [6.142, 2.944, 11.715], [9.23, 7.217, 6.127], [3.558, 1.52, 11.596], [9.99, 7.382, 13.458], [4.686, 5.677, 9.987], [9.031, 4.454, 9.134], [0.589, 2.122, 10.845], [4.172, 0.146, 9.169], [3.638, 9.19, 11.469], [8.413, 2.697, 11.052], [8.634, 5.304, 11.57], [2.005, 9.352, 11.264], [0.938, 8.213, 10.769], [7.96, 9.428, 8.407], [1.994, 1.951, 11.702], [7.962, 7.63, 10.358], [6.523, 4.466, 5.916], [3.907, 4.44, 5.779], [3.986, 0.092, 6.024], [8.584, 9.066, 9.886], [1.427, 7.761, 5.95], [8.323, 10.082, 6.981], [6.728, 3.62, 13.039], [6.228, 6.38, 11.955], [5.176, 6.732, 6.016], [1.083, 5.178, 8.603], [6.45, 5.825, 8.134], [5.37, 0.556, 8.164], [7.111, 1.55, 20.417], [6.171, 9.901, 15.812], [6.947, 4.183, 22.757], [2.848, 1.507, 14.833], [8.779, 9.325, 19.199], [8.671, 5.462, 20.913], [6.948, 7.964, 24.136], [-0.047, 6.718, 22.555], [3.448, 4.189, 22.767], [5.198, 5.3, 23.04], [3.446, 7.967, 24.142], [8.686, 0.168, 20.91], [5.198, 0.056, 23.049], [-0.052, 4.188, 22.766], [8.697, 1.418, 24.529], [7.318, 5.598, 18.67], [1.697, 1.423, 24.536], [3.447, 2.719, 24.16], [5.198, 1.42, 24.526], [0.018, 6.777, 20.407], [7.079, 6.777, 20.276], [2.191, 3.305, 17.287], [1.698, 9.116, 24.573], [1.698, 3.868, 24.58], [5.219, 6.072, 20.771], [0.476, 3.015, 13.941], [8.694, 3.864, 24.578], [-0.05, 9.442, 22.756], [3.44, 1.47, 22.573], [3.648, 8.535, 19.348], [1.696, 6.673, 24.52], [9.015, 9.532, 17.021], [6.946, 1.466, 22.571], [1.431, 2.794, 20.383], [3.755, 3.4, 19.654], [2.062, 9.654, 17.131], [8.748, 2.785, 20.878], [8.61, 4.152, 19.338], [6.918, 8.371, 19.036], [3.436, 6.718, 22.556], [1.76, 9.486, 19.262], [-0.05, 7.966, 24.141], [5.2, 9.111, 24.568], [1.698, 0.061, 23.054], [6.948, 9.438, 22.75], [8.819, 7.926, 20.66], [-0.058, 0.189, 18.966], [3.446, 9.443, 22.757], [9.162, 1.224, 17.199], [-0.052, 2.718, 24.161], [3.287, 1.725, 20.494], [8.699, 6.668, 24.508], [-0.136, 1.581, 20.439], [8.698, 5.299, 23.04], [1.697, 5.306, 23.045], [3.347, 6.828, 20.354], [5.203, 0.767, 20.677], [5.201, 3.865, 24.579], [0.047, 8.145, 18.806], [1.656, 0.281, 20.951], [5.196, 6.671, 24.507], [-0.051, 1.47, 22.574], [6.948, 2.716, 24.157], [6.815, 3.074, 19.213], [7.581, 0.538, 18.672], [8.696, 9.109, 24.566], [1.748, 5.486, 20.889], [2.467, 1.353, 16.78], [8.699, 0.055, 23.05], [3.097, 5.791, 18.626], [6.946, 6.712, 22.553], [1.818, 4.27, 19.025], [1.625, 8.005, 20.711], [4.568, 1.556, 16.989], [8.892, 3.856, 14.196], [7.634, 8.402, 15.634], [-0.043, 5.238, 18.974], [0.383, 1.182, 16.245], [5.214, 9.991, 18.104], [4.753, 3.848, 15.416], [5.072, 4.097, 17.736], [5.732, 1.644, 14.761], [0.602, 0.645, 13.846], [9.752, 2.625, 18.546], [2.702, 4.05, 14.165], [4.5, 2.663, 12.218], [2.945, 0.709, 18.83], [8.0, 2.353, 16.078], [0.574, 8.063, 16.499], [10.192, 8.741, 14.334], [8.495, 1.198, 13.415]]}, "run_times": ["melt and quench of 2 cells with the learned potential PET-MAD, 64 runs (163 atoms): 2,033 to 6,212 s each on 4 vCPUs (AMD EPYC, Intel Xeon).", "r²SCAN relaxation, 128 runs (163 atoms): 341 to 1,994 s each on 16 vCPUs (AMD EPYC, Intel Xeon).", "HSE06 single point, 4 runs (163 atoms): 802 to 1,280 s each on 16 vCPUs (AMD EPYC, Intel Xeon)."]}